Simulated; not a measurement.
{"formula": "Sc6Ni7Al16", "space_group": "Fm-3m", "property": "magnetic ground state among collinear orders", "method": {"name": "r²SCAN", "program": "dft", "known_error": "On metals with no moment on V to Ni or in an f shell in our tests, it told rightly whether a magnet has a net moment or is an antiferromagnet in 4 of 7, gave moments to 7 of 18 that have no magnetic order, and made weak magnets' moments several times too large. Its competing phases and elements may have used one too. Put on one zero, their energies agreed within 0.13 meV per atom in nine of ten, but about one magnetic run in fifty ended in another state."}, "notes": ["The moments are spins alone, and a site's is that within a sphere whose radius is about 0.4 of its atom's shortest bond.", "A label such as Ni2 counts that element's sites, in the structure's order.", "The polarisation is averaged over about 0.1 eV."], "caution": "Some of these results are doubtful; see the notes after them.", "values": {"magnetic_order": "ferromagnetic", "kind_of_order_is_decided_in_this_method": false, "net_moment_μB_per_formula_unit": 2.03, "magnetisation_T": 0.054, "site_moments_μB": {"Sc": 0.15, "Ni2": 0.05}, "spin_polarisation_at_fermi_level_percent": 7, "list_of_orders": [{"order": "parallel spins", "energy_meV_per_magnetic_atom": 0}, {"order": "spins opposed in half of the Sc–Sc pairs at 5.16 Å", "energy_meV_per_magnetic_atom": 0.3}, {"order": "no moments", "energy_meV_per_magnetic_atom": 2.2}]}, "structure": {"cell": {"a": 12.036}, "sites": [["Sc", "24e", 0.3034, 0, 0], ["Ni", "4a", 0, 0, 0], ["Ni", "24d", 0, 0.25, 0.25], ["Al", "32f", 0.1191, 0.1191, 0.1191], ["Al", "32f", 0.3328, 0.3328, 0.3328]], "relaxed_in": "r²SCAN", "starting_structure": "a calculated one from the Materials Project"}, "ground_state": {"method": "r²SCAN", "program": "dft", "energy_above_hull_meV_per_atom": 12}, "notes_on_the_results": {"notes": ["By their coarse meshes of k-points, the list's energies can be several meV off.", "The magnetic order is undecided, since the lowest states are too close to rank with confidence. One of them has opposed spins and no net moment, and the values are for another. DFT often gives a metal weak moments that the real one lacks, so this one's may not be real.", "No state is clearly lower than this one, of those found from 11 collinear starts. The list's distances and energies, per Sc, are from rougher runs with fewer k-points, on the structure relaxed from parallel spins. With the full k-points, and relaxed only where that promised a gain, the best other state lies 0.6 meV per Sc lower. That is so slight that parallel spins are shown by convention."]}}